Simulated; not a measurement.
{"formula": "Mg3CdSe4", "space_group": "P-43m", "property": "refractive index and optical absorption", "method": {"name": "r²SCAN+rVV10 by independent particles, moved to HSE06's gap, without excitons, local fields, phonons or spin–orbit coupling", "program": "dft", "known_error": "In our tests on 54 crystals with direct gaps over 1.2 eV, it missed the refractive index measured below the gap by 3% on average, while Abbe numbers were about a quarter too high, and absorption near the edge was often only half the measured."}, "notes": ["The onsets share the error of HSE06's gap. In our tests on 150 semiconductors to which it gave 1 to 4 eV, HSE06 missed the measured gap by 0.3 eV on average, and was up to about 1 eV too narrow in ionic ones.", "The remaining notes are on the crystal's structure and ground state.", "The gap in r²SCAN+rVV10 is typically 20 to 30% too narrow, by our tests."], "caution": "Some of these results are doubtful; see the notes after them.", "structure": {"cell": {"a": 5.97}, "sites": [["Mg", "3c", 0, 0.5, 0.5], ["Cd", "1a", 0, 0, 0], ["Se", "4e", 0.2557, 0.2557, 0.2557]], "relaxed_in": "r²SCAN+rVV10", "starting_structure": "a calculated one, made by putting other elements into a structure from the Materials Project or the Crystallography Open Database and relaxing it with the learned potential PET-OMat"}, "values": {"refractive_index_at_long_wavelengths": 2.17, "electronic_permittivity": 4.73, "refractive_index_at_589_nm": 2.28, "abbe_number": 14, "onset_of_direct_absorption_at_1_per_μm_eV": 3.05, "onset_above_band_gap_eV": 0.02, "onset_of_direct_absorption_at_10_per_μm_eV": 4.11, "direct_absorption_at_589_nm_per_μm": 0, "efficiency_of_an_ideal_solar_cell_0.5_μm_thick_by_direct_absorption_percent": 3.9}, "ground_state": {"method": "r²SCAN+rVV10", "program": "dft", "energy_above_hull_meV_per_atom": 19, "magnetic_order": "none"}, "notes_on_the_results": {"notes": ["Every transition is moved up by 0.43 eV, which makes the least direct gap 3.03 eV, as in HSE06. That is also its band gap.", "The transition across r²SCAN+rVV10's least direct gap, at Γ, is allowed: its Kane energy 2|p|²/m is 11 eV, as a mean over polarisations. That is summed over the 3 transitions within about 0.03 eV of the lowest.", "Up to 10 eV, the mean ε₂, smoothed, has peaks of 9.5 at 6.3 eV and 8.7 at 8.2 eV.", "Sunlight (AM1.5G) offers 1.7 mA/cm² above the band gap of 3.03 eV, of which a film 500 nm thick on a mirror, with no reflection at its front, absorbs 1.6. With only the radiative loss of a perfect absorber with that gap, a film's efficiency would be 3.9%.", "Spin–orbit coupling, which is left out, narrows the least direct gap by 0.13 eV, and may move the onsets by as much."]}, "run_times": {"this_property": ["HSE06 single point (8 atoms, 54 k-points): 9 s on 16 vCPUs (AMD EPYC).", "r²SCAN+rVV10 single point with independent-particle optics, 2 runs (8 atoms, 5×5×5 k-mesh): 8 s (1 k-point for the optics, 18 empty bands) and 61 s (39 empty bands) on 4 vCPUs (AMD EPYC).", "Together these used 7.0 vCPU-minutes."]}}